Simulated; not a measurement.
{"formula": "NbRuB", "space_group": "P-62m", "property": "electric field gradients and quadrupole couplings", "method": {"name": "r²SCAN", "program": "dft", "known_error": "In our tests on 74 crystals, none a known magnet or with a U, 83 quadrupole couplings lay typically 10% from the measured ones, but small ones can be far off, and in four salts with nearly degenerate d orbitals Fe's Mössbauer splittings were mostly 1.6 to 3 times too large."}, "notes": ["The gradients are for atoms at rest. Vzz is the tensor's principal value of largest size. A coupling is the size of eQVzz/h, for the isotope's tabulated quadrupole moment Q (Stone, IAEA, INDC(NDS)-0833, 2021). A site's number counts its element's sites in the structure's order.", "The gradients are those of the magnetic state, whose order, uneven filling of the orbitals or slight distortion can give a site a gradient or an asymmetry that the structure's symmetry forbids. Where it makes a site's atoms differ, the largest is given. An NQR line leaves out the hyperfine field of that order, which would split it."], "caution": "Some of these results are doubtful; see the notes after them.", "structure": {"cell": {"a": 6.273, "c": 3.231}, "sites": [["Nb", "3f", 0.4123, 0, 0], ["Ru", "3g", 0.755, 0, 0.5], ["B", "1a", 0, 0, 0], ["B", "2d", "1/3", "2/3", 0.5]], "relaxed_in": "r²SCAN", "starting_structure": "a guess, made by putting other elements into another crystal's structure, and relaxing or resizing it with learned potentials"}, "values": {"sites": {"Nb": {"Vzz_1e21_V_per_m2": 2.74, "asymmetry": 0.15, "isotope": "93Nb", "quadrupole_coupling_size_MHz": 21.2, "highest_NQR_line_MHz": 3.53}, "Ru": {"Vzz_1e21_V_per_m2": 6.68, "asymmetry": 0.55, "isotope": "101Ru", "quadrupole_coupling_size_MHz": 74.3, "highest_NQR_line_MHz": 21.2}, "B1": {"Vzz_1e21_V_per_m2": -0.3, "asymmetry": 0.0, "Vzz_axis": "along c", "isotope": "11B", "quadrupole_coupling_size_MHz": 0.292, "highest_NQR_line_MHz": 0.146}, "B2": {"Vzz_1e21_V_per_m2": -0.09, "asymmetry": 0.0, "Vzz_axis": "along c", "isotope": "11B", "quadrupole_coupling_size_MHz": 0.085, "highest_NQR_line_MHz": 0.042}}}, "ground_state": {"method": "r²SCAN", "program": "dft", "energy_above_hull_meV_per_atom": 51, "magnetic_order": "ferromagnetic", "kind_of_order_is_decided_in_this_method": false}, "notes_on_the_results": {"notes": ["By Löwdin's projections, B1's p orbital along the axis of Vzz holds 0.88 electrons, and the two across it 0.88 each on average; B2's p orbital along the axis of Vzz holds 0.88 electrons, and the two across it 0.91 each on average. These counts move charge from anions to cations, so they compare only between sites with like neighbours, and to about 0.03 electron. In our tests an imbalance of under 0.2 electron followed the gradient poorly.", "At Nb and Ru, a coarser mesh of k-points may change the gradient by up to a quarter, or by 0.04 × 10²¹ V/m² where it is small.", "The remaining notes are on the crystal's structure and ground state.", "Another structure of this formula, one from the Materials Project in space group Pmma, lies 42 meV per atom below the crystal.", "The magnetic order is undecided, since the lowest states are too close to rank with confidence. DFT often gives a metal weak moments that the real one lacks, so this one's may not be real."]}, "run_times": {"this_property": ["r²SCAN single point with electric field gradients, 2 runs (9 atoms, spin-polarised): 47 s (2,000 k-points) and 75 s (4,225 k-points) on 16 vCPUs (Intel Xeon).", "r²SCAN single point (9 atoms, 960 k-points, spin-polarised): 3.2 min on 4 vCPUs (Intel Xeon).", "Together these used 45 vCPU-minutes."]}}